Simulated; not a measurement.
{"formula": "LaCoRuGa2", "space_group": "I-4m2", "property": "magnetic ground state among collinear orders", "method": {"name": "r²SCAN", "program": "dft", "known_error": "On metals of V to Ni other than oxides and halides in our tests, it told rightly whether a magnet has a net moment or is an antiferromagnet in 82 of 96, made strong magnets' net moments 14% too large on average, and gave moments to 13 of 22 that have no magnetic order. Its competing phases and elements may have used any of our builds. Put on one zero, their energies agreed within 0.13 meV per atom in nine of ten, but about one magnetic run in fifty ended in another state."}, "notes": ["The moments are spins alone, and a site's is that within a sphere whose radius is about 0.4 of its atom's shortest bond.", "The polarisation is averaged over about 0.1 eV.", "Moments that are too large can reverse the polarisation's sign, as they do in iron.", "r²SCAN puts the magnetic metals Cr, Fe and Co too low in energy beside many of their compounds, so one that has been made can seem unstable, most of all where that element is among its competing phases.", "In our tests r²SCAN made most magnetic metals' net moments too large, a few by over half. A weak moment can be several times too large, and even a large one may not be real."], "caution": "Some of these results are doubtful; see the notes after them.", "values": {"magnetic_order": "ferrimagnetic", "kind_of_order_is_decided_in_this_method": true, "net_moment_μB_per_formula_unit": 0.04, "magnetisation_T": 0.005, "site_moments_μB": {"La": 0.11, "Co": -0.75, "Ru": 0.31}, "spin_polarisation_at_fermi_level_percent": 31, "list_of_orders": [{"order": "the ground state's order (spins opposed in all of the Co–Ru pairs at 3.07 Å and none of the Co–Co pairs at 4.34 Å)", "energy_meV_per_magnetic_atom": 0}, {"order": "spins opposed in half of the Co–Co pairs at 4.34 Å (no moment on Ru)", "energy_meV_per_magnetic_atom": 5.5}, {"order": "no moments", "energy_meV_per_magnetic_atom": 14.8}]}, "structure": {"cell": {"a": 4.336, "c": 9.661}, "sites": [["La", "2a", 0, 0, 0], ["Co", "2c", 0, 0.5, 0.25], ["Ru", "2d", 0, 0.5, 0.75], ["Ga", "4e", 0, 0, 0.3622]], "relaxed_in": "r²SCAN", "starting_structure": "a calculated one from the Alexandria database"}, "ground_state": {"method": "r²SCAN", "program": "dft", "energy_above_hull_meV_per_atom": 112}, "notes_on_the_results": {"notes": ["By their coarse meshes of k-points, the list's energies can be several meV off.", "The sites' moments are largely cancelled by an opposed spin that is spread over the other atoms and between them.", "This is the lowest state found from ten collinear starts. The list's distances and energies, per Co, are from rougher runs with fewer k-points, on the structure relaxed from parallel spins. Some spins of a parallel start turned over by themselves, so there is no relaxed parallel state to compare with."]}}